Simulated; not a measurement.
{"formula": "HfMn2Co9", "space_group": "R-3m", "property": "relaxed structure and formation energy", "method": {"name": "r²SCAN", "program": "dft", "known_error": "On magnetic metals in our tests, it missed measured formation enthalpies by 0.08 eV per atom and volumes by 2% on average. Its competing phases and elements may have used any of our builds. Put on one zero, their energies agreed within 0.13 meV per atom in nine of ten, but about one magnetic run in fifty ended in another state."}, "notes": ["A learned potential took the relaxation's first steps, and DFT finished it. No distortion of lower symmetry was looked for, except any that an order of spins or orbitals brings, so the crystal may be unstable against one.", "The values with spin–orbit coupling rest on a further run, with no atom moved and the spins started along c. All the others leave it out.", "The hull is built from a list of measured and predicted phases of these elements, in the same method. Most of those were relaxed by a learned potential and then loosely by DFT, which in a few left the potential's cell as it was.", "In our tests the cohesive energies of 22 transition metals missed by 0.4 eV per atom on average, and a compound carries its elements' errors in proportion.", "The states at the Fermi level are averaged over about 0.1 eV.", "A label such as Co1 counts that element's sites, in the structure's order.", "The formation energy is relative to hcp Hf, antiferromagnetic δ-Mn (lower in r²SCAN than its usual form) and ferromagnetic fcc Co (lower in r²SCAN than its usual form).", "Our list of phases has no other structure of this formula, so none was compared.", "r²SCAN puts the magnetic metals Cr, Fe and Co too low in energy beside many of their compounds, so one that has been made can seem unstable, most of all where that element is among its competing phases. In our tests, the formation energies of CoSb, Co₂P, Zr₂Co, HfCo₂, FeGe, FeSi and Cr₃Si lay about 0.1 to 0.2 eV per atom above measured ones, but those of Pt's alloys with Cr or Fe (CrPt₃, FePt, FePt₃ and Fe₃Pt) lay about as far below.", "r²SCAN can give a metal moments that are too large, or that the real one lacks, and can choose the wrong order."], "structure": {"cell": {"a": 4.73, "c": 23.141}, "sites": [["Hf", "3a", 0, 0, 0], ["Mn", "6c", 0, 0, 0.1458], ["Co", "3b", 0, 0, 0.5], ["Co", "6c", 0, 0, 0.3345], ["Co", "18h", 0.1637, 0.8363, 0.2478]], "relaxed_in": "r²SCAN", "before_relaxation": {"source": "a calculated one from the Alexandria database", "space_group": "R-3m", "cell": {"a": 4.737, "c": 23.211}, "sites": [["Hf", "3a", 0, 0, 0], ["Mn", "6c", 0, 0, 0.1438], ["Co", "3b", 0, 0, 0.5], ["Co", "6c", 0, 0, 0.3357], ["Co", "18h", 0.1628, 0.8372, 0.2477]]}}, "values": {"formation_energy_eV_per_atom": -0.096, "energy_above_hull_meV_per_atom": 72, "cohesive_energy_eV_per_atom": 4.71, "band_gap_eV": 0.0, "states_at_fermi_level_per_eV_per_atom": 0.89, "unenhanced_sommerfeld_coefficient_mJ_per_K2_per_mol_of_atoms": 2.09, "density_g_per_cm3": 9.1, "volume_Å3_per_atom": 12.45, "magnetic_order": "ferromagnetic", "kind_of_order_is_decided_in_this_method": true, "net_moment_μB_per_formula_unit": 22.34, "formation_energy_with_spin_orbit_eV_per_atom": -0.097, "band_gap_with_spin_orbit_eV": 0.0, "states_at_fermi_level_with_spin_orbit_per_eV_per_atom": 0.87, "dimensions_of_bonding": 3, "is_polar": false, "nearest_neighbours_Å": {"Co–Co": 2.32, "Mn–Co": 2.71, "Hf–Co": 2.73}, "neighbours": {"Hf": "18 Co (6 at 2.73 and 12 at 3.08 Å) and 2 Mn at 3.37 Å", "Mn": "12 Co (3 at 2.71, 6 at 2.75 and 3 at 2.77 Å), 3 Mn at 2.90 Å and 1 Hf at 3.37 Å", "Co1": "6 Co at 2.34 Å and 6 Mn at 2.77 Å [icosahedron]", "Co2": "9 Co (3 at 2.40, 3 at 2.41 and 3 at 2.73 Å) and 3 Hf at 2.73 Å", "Co3": "7 Co at 2.32 to 2.41 Å, 3 Mn (1 at 2.71 and 2 at 2.75 Å) and 2 Hf at 3.08 Å [icosahedron]"}, "lowest_mixture_of_other_formulas": [{"formula": "HfMnCo4", "space_group": "F-43m", "share_of_atoms": 0.5, "formation_energy_eV_per_atom": -0.26, "structure_is_from": "OQMD"}, {"formula": "MnCo2", "space_group": "Cmmm", "share_of_atoms": 0.25, "formation_energy_eV_per_atom": -0.151, "structure_is_from": "our own calculations"}, {"formula": "Co", "share_of_atoms": 0.25}], "energy_above_that_mixture_meV_per_atom": 72}, "run_times": {"relaxation_and_ground_state": ["The learned potential PET-OMat, first guess at the structure, which DFT may not use (12 atoms): 11 s on 4 vCPUs (AMD EPYC).", "r²SCAN single point, 2 runs (12 atoms, spin-polarised): 47 s (64 k-points) and 2.0 min (338 k-points, light settings) on 4 vCPUs (Intel Xeon).", "r²SCAN relaxation, 4 runs (spin-polarised): from 25 s (12 atoms, 256 k-points, 7 steps) to 89 s (24 atoms, 128 k-points, 6 steps) on 16 vCPUs (Intel Xeon), summing to 3.8 min.", "r²SCAN single point, 12 runs (12 atoms, spin-polarised, light settings): from 33 s to 1.9 min (both of those: 338 k-points) on 4 vCPUs (Intel Xeon), summing to 11 min.", "r²SCAN single point, 12 runs (spin-polarised): from 21 s (24 atoms, 169 k-points, light settings) to 81 s (24 atoms, 392 k-points) on 16 vCPUs (Intel Xeon), summing to 7.8 min.", "r²SCAN relaxation (12 atoms, 256 k-points, spin-polarised, 6 steps): 98 s on 16 vCPUs (Intel Xeon).", "r²SCAN single point with band energies (12 atoms, 784 k-points, bands at 154 k-points, spin-polarised): 28 s on 16 vCPUs (AMD EPYC).", "r²SCAN single point with density of states (12 atoms, 108 k-points, 864-point k-mesh for the density of states, spin-polarised): 22 s on 16 vCPUs (Intel Xeon).", "r²SCAN+SOC single point with density of states (12 atoms, 108 k-points, 864-point k-mesh for the density of states): 63 s on 16 vCPUs (Intel Xeon).", "Together these used 4.9 vCPU-hours."]}}